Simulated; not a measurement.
{"formula": "Hf3TiO8", "space_group": "P-1", "property": "dielectric response", "method": {"name": "r²SCAN perturbation theory, at 0 K", "program": "dft", "known_error": "In our tests against measurements, in r²SCAN, electronic permittivities over 5, in transition metals' compounds, were typically 16% too high (12 crystals), and static ones from 20 to 40 were 16% off (20, mostly measured at room temperature)."}, "notes": ["The indices and the reflectance, at normal incidence, hold well below the gap and above the vibrations, and the polarisability is by Clausius and Mossotti's relation. A single permittivity is a mean over directions, and the single index and the reflectance follow from the mean electronic permittivity. The principal indices are listed lowest first, and the birefringence is their spread.", "Tensors have x along a and y in the plane of a and b, and a Born tensor is that of the atom at its site's listed position, with a row for each direction of the field. An element's sites are numbered in the structure's order.", "The listed frequencies are harmonic, at Γ and transverse, with each degenerate set given once. Stability away from Γ wasn't calculated.", "The values leave out spin–orbit coupling.", "The remaining notes are on the crystal's structure and ground state.", "In a wide-gap oxide of Ti, V, Nb, Ta, Mo or W, the gap in r²SCAN is typically 0 to 15% below the measured edge of absorption, by our tests."], "caution": "Some of these results are doubtful; see the notes after them.", "structure": {"cell": {"a": 5.044, "b": 5.26, "c": 10.203, "alpha": 90.66, "beta": 90.83, "gamma": 99.17}, "sites": [["Hf", "2i", 0.2154, 0.2859, 0.4804], ["Hf", "2i", 0.2183, 0.2916, 0.9786], ["Hf", "2i", 0.2201, 0.794, 0.7704], ["Ti", "2i", 0.2484, 0.7938, 0.2731], ["O", "2i", 0.0391, 0.0346, 0.6243], ["O", "2i", 0.0505, 0.0217, 0.1219], ["O", "2i", 0.0613, 0.533, 0.6248], ["O", "2i", 0.0633, 0.5293, 0.1342], ["O", "2i", 0.4273, 0.6471, 0.407], ["O", "2i", 0.426, 0.6567, 0.9168], ["O", "2i", 0.4337, 0.137, 0.3383], ["O", "2i", 0.4449, 0.16, 0.8323]], "relaxed_in": "r²SCAN", "starting_structure": "an ordered model of a disordered alloy, made by putting other elements into a structure from the Materials Project or the Crystallography Open Database and relaxing it with the learned potential PET-OMat"}, "values": {"static_permittivity": 23.5, "electronic_permittivity": 5.04, "ionic_permittivity": 18.4, "refractive_index": 2.25, "principal_refractive_indices": [2.179, 2.268, 2.287], "birefringence": 0.107, "reflectance_below_the_gap": 0.147, "electronic_polarisability_Å3_per_formula_unit": 18.3, "static_permittivity_tensor": [[25.2, 4.0, -3.6], [4.0, 19.8, -1.3], [-3.6, -1.3, 25.5]], "electronic_permittivity_tensor": [[5.07, 0.16, -0.02], [0.16, 4.83, -0.02], [-0.02, -0.02, 5.22]], "born_charges_e": [{"site": "Hf1", "mean": 5.26, "tensor": [[5.13, -0.01, -0.38], [-0.22, 5.04, 0.37], [-0.11, 0, 5.6]]}, {"site": "Hf2", "mean": 5.35, "tensor": [[5.5, 0.13, -0.36], [0.33, 4.83, 0.26], [-0.23, 0.24, 5.73]]}, {"site": "Hf3", "mean": 5.11, "tensor": [[5.37, 0.45, 0.5], [0.4, 4.86, -0.44], [0.25, -0.31, 5.08]]}, {"site": "Ti", "mean": 5.23, "tensor": [[5.39, 0.29, 0.13], [0.3, 4.77, -0.34], [0.02, -0.09, 5.53]]}, {"site": "O1", "mean": -2.55, "tensor": [[-2.46, 0.07, 0.34], [-0.03, -2.47, 0.33], [0.32, 0.36, -2.71]]}, {"site": "O2", "mean": -2.58, "tensor": [[-2.42, -0.06, 0.18], [-0.08, -2.6, 0.35], [0.3, 0.27, -2.72]]}, {"site": "O3", "mean": -2.59, "tensor": [[-2.33, 0.08, -0.23], [0.12, -2.65, -0.57], [-0.26, -0.45, -2.79]]}, {"site": "O4", "mean": -2.64, "tensor": [[-2.43, -0.1, -0.35], [-0.14, -2.6, -0.56], [-0.32, -0.56, -2.89]]}, {"site": "O5", "mean": -2.7, "tensor": [[-2.74, -0.08, -1.14], [0.14, -2.39, 1.03], [-1.44, 1.0, -2.98]]}, {"site": "O6", "mean": -2.66, "tensor": [[-2.98, -0.18, -1.04], [-0.18, -2.29, 0.74], [-1.34, 0.67, -2.73]]}, {"site": "O7", "mean": -2.57, "tensor": [[-2.8, -0.22, 0.99], [-0.29, -2.53, -0.77], [1.06, -0.71, -2.39]]}, {"site": "O8", "mean": -2.65, "tensor": [[-3.24, -0.37, 1.36], [-0.34, -1.97, -0.4], [1.75, -0.42, -2.73]]}], "infrared_active_frequencies_cm-1": [76, 90, 129, 160, 173, 180, 196, 222, 245, 254, 274, 281, 293, 311, 334, 343, 350, 361, 390, 398, 424, 487, 500, 509, 511, 531, 557, 591, 596, 660, 727, 740, 761], "permittivity_that_each_adds": [0.1, 1.16, 0.97, 1.41, 0.14, 0.0, 0.08, 0.48, 0.87, 1.19, 0.9, 1.83, 1.4, 1.18, 1.21, 0.63, 1.21, 0.76, 0.24, 0.17, 1.03, 0.42, 0.22, 0.12, 0.23, 0.03, 0.03, 0.24, 0.02, 0.01, 0.07, 0.08, 0.0], "other_optical_frequencies_cm-1": [99, 107, 115, 130, 139, 146, 163, 176, 190, 202, 213, 241, 274, 297, 301, 313, 330, 338, 356, 381, 404, 407, 460, 484, 495, 513, 517, 554, 564, 577, 601, 642, 669, 735, 779, 784], "highest_polar_longitudinal_frequency_cm-1": 817}, "ground_state": {"method": "r²SCAN", "program": "dft", "energy_above_hull_meV_per_atom": 27, "magnetic_order": "none"}, "notes_on_the_results": {"notes": ["The k-mesh may be coarse for the vibrations. It wasn't refined further, since a small error in their forces would change the static permittivity by under 4%.", "Of the 18.4 that the ions add to the mean permittivity, 1.83 comes from the vibration at 281 cm⁻¹ (kinetic energy 80% O and 13% Ti). The lowest vibration that adds 0.1 or more is at 76 cm⁻¹ (81% Hf and 19% O), and adds 0.10. The polar vibrations' mean frequency, weighted by what each adds and taken over inverse squares, is 206 cm⁻¹.", "The lowest optical vibration's kinetic energy is 81% Hf and 19% O, and the highest one's 88% O.", "The structure's symmetry forbids piezoelectricity."]}, "run_times": {"this_property": ["r²SCAN DFPT Γ-point phonons, permittivity and Born charges with their ground state (24 atoms, 40 k-points, further k-points of its own for the field's response): 3.3 min on 16 vCPUs (Intel Xeon)."]}}